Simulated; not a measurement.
{"formula": "Ca3ZnGa2", "space_group": "Cmmm", "property": "electric field gradients and quadrupole couplings", "method": {"name": "r²SCAN", "program": "dft", "known_error": "In our tests on 74 crystals, 83 quadrupole couplings of various elements lay typically 10% from the measured ones, and within 25% four times in five, though small ones can be far off."}, "notes": ["The gradients are for atoms at rest. Vzz is the tensor's principal value of largest size. A coupling is the size of eQVzz/h, for the isotope's tabulated quadrupole moment Q (Stone, IAEA, INDC(NDS)-0833, 2021). A site's number counts its element's sites in the structure's order."], "caution": "Some of these results are doubtful; see the notes after them.", "values": {"sites": {"Ca1": {"Vzz_1e21_V_per_m2": -0.33, "asymmetry": 0.0, "isotope": "43Ca", "quadrupole_coupling_size_MHz": 0.321, "highest_NQR_line_MHz": 0.069}, "Ca2": {"Vzz_1e21_V_per_m2": -0.16, "asymmetry": 0.09, "isotope": "43Ca", "quadrupole_coupling_size_MHz": 0.163, "highest_NQR_line_MHz": 0.035}, "Zn": {"Vzz_1e21_V_per_m2": -0.91, "asymmetry": 0.04, "isotope": "67Zn", "quadrupole_coupling_size_MHz": 2.69, "highest_NQR_line_MHz": 0.808}, "Ga": {"Vzz_1e21_V_per_m2": 0.85, "asymmetry": 0.23, "Vzz_axis": "along c", "isotope": "69Ga", "quadrupole_coupling_size_MHz": 3.52, "highest_NQR_line_MHz": 1.78}}}, "structure": {"cell": {"a": 5.181, "b": 15.55, "c": 3.622}, "sites": [["Ca", "2a", 0, 0, 0], ["Ca", "4i", 0, 0.333, 0], ["Zn", "2c", 0.5, 0, 0.5], ["Ga", "4j", 0, 0.1656, 0.5]], "relaxed_in": "r²SCAN", "starting_structure": "a calculated one from the Alexandria database"}, "ground_state": {"method": "r²SCAN", "program": "dft", "energy_above_hull_meV_per_atom": 52, "magnetic_order": "none"}, "notes_on_the_results": {"notes": ["At Ga, a coarser mesh of k-points changes the gradient by 14%.", "By Löwdin's projections, Ga's p orbital along the axis of Vzz holds 0.76 electrons, and the two across it 0.86 each on average. These counts move charge from anions to cations, so they compare only between sites with like neighbours, and to about 0.03 electron. In our tests an imbalance of under 0.2 electron followed the gradient poorly.", "At Ca1, Ca2 and Zn, a coarser mesh of k-points may change the gradient by up to a quarter, or by 0.04 × 10²¹ V/m² where it is small."]}, "run_times": {"this_property": ["r²SCAN single point with electric field gradients (6 atoms, 2,688 k-points): 16 s on 16 vCPUs (Intel Xeon).", "r²SCAN single point with electric field gradients (6 atoms, 1,296 k-points): 50 s on 4 vCPUs (Intel Xeon).", "r²SCAN single point (6 atoms, 640 k-points): 37 s on 4 vCPUs (Intel Xeon).", "Together these used 10 vCPU-minutes."]}}